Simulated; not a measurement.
{"formula": "Mn2BiTe", "space_group": "P-6m2", "property": "electric field gradients and quadrupole couplings", "method": {"name": "r²SCAN", "program": "dft", "known_error": "In our tests on 74 crystals, none a known magnet or with a U, 83 quadrupole couplings lay typically 10% from the measured ones, but small ones can be far off, and in four salts with nearly degenerate d orbitals Fe's Mössbauer splittings were mostly 1.6 to 3 times too large."}, "notes": ["The gradients are for atoms at rest. Vzz is the tensor's principal value of largest size. A coupling is the size of eQVzz/h, for the isotope's tabulated quadrupole moment Q (Stone, IAEA, INDC(NDS)-0833, 2021, and for Bi arXiv:2503.19488). The gradients are calculated with harder PAW data than usual, which can change the gradients at elements other than Bi by about a tenth.", "Spin–orbit coupling is left out, which can move the gradients at and beside Bi and Te. In our tests it moved some heavy elements' by next to nothing, and Bi's in Bi₂Se₃ by over half.", "The gradients are those of the magnetic state, whose order, uneven filling of the orbitals or slight distortion can give a site a gradient or an asymmetry that the structure's symmetry forbids. Where it makes a site's atoms differ, the largest is given. An NQR line leaves out the hyperfine field of that order, which would split it.", "The remaining notes are on the crystal's structure and ground state.", "r²SCAN can give a metal moments that are too large, or that the real one lacks, and can choose the wrong order.", "r²SCAN's large moments on Mn made several metals' volumes over 5% too large in our tests."], "caution": "Some of these results are doubtful; see the notes after them.", "values": {"sites": {"Mn": {"Vzz_1e21_V_per_m2": -0.91, "asymmetry": 0.0, "isotope": "55Mn", "quadrupole_coupling_size_MHz": 7.29, "highest_NQR_line_MHz": 2.19}, "Bi": {"Vzz_1e21_V_per_m2": -51.6, "asymmetry": 0.0, "Vzz_axis": "along c", "isotope": "209Bi", "quadrupole_coupling_size_MHz": 526, "highest_NQR_line_MHz": 87.7}, "Te": {"Vzz_1e21_V_per_m2": null}}}, "structure": {"cell": {"a": 4.073, "c": 6.833}, "sites": [["Mn", "2g", 0, 0, 0.2576], ["Bi", "1c", "1/3", "2/3", 0], ["Te", "1f", "2/3", "1/3", 0.5]], "relaxed_in": "r²SCAN", "starting_structure": "a guess, made by putting other elements into a known structure and scaling its cell"}, "ground_state": {"method": "r²SCAN", "program": "dft", "energy_above_hull_meV_per_atom": 99, "magnetic_order": "antiferromagnetic"}, "notes_on_the_results": {"notes": ["In 10²¹ V/m², Vzz comes out as −1.09 (asymmetry 0.00) at Te. That isn't given as a value, since it changes much with the k-points.", "By Löwdin's projections, Bi's p orbital along the axis of Vzz holds 1.50 electrons, and the two across it 1.24 each on average. These counts move charge from anions to cations, so they compare only between sites with like neighbours, and to about 0.03 electron. In our tests such counts followed large changes of a gradient, but not always those of about 10%.", "At Mn, a coarser mesh of k-points may change the gradient by up to a quarter, or by 0.04 × 10²¹ V/m² where it is small."]}, "run_times": {"this_property": ["r²SCAN single point with electric field gradients, 2 runs (8 atoms, spin-polarised, 800 eV cutoff): 39 s (1,280 k-points) and 88 s (2,400 k-points) on 16 vCPUs (AMD EPYC).", "r²SCAN single point (8 atoms, 1,280 k-points, spin-polarised): 31 s on 16 vCPUs (AMD EPYC).", "Together these used 42 vCPU-minutes."]}}